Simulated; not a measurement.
{"material": "P6/mmm YGa₂(10-11) on Cmcm Y₃Ge₄(001)", "family": "joints between two conductors", "design": {"substrate": "Y3Ge4", "film": "YGa2", "fit": 1}, "method": "One abrupt interface between two stoichiometric slabs in vacuum, at 0 K, with the film strained to the substrate. Indices are on the axes of each space group's standard setting. Each crystal was relaxed beforehand in r²SCAN+rVV10 in VASP. The learned potential PET-MAD ranked its faces and endings, and with D3 chose the arrangement, and but for magnetic metals and some other magnets set the film's thinning and inner displacements and each slab's far face, which DFT holds as they are. r²SCAN+rVV10 in our DFT code (PAW, 480 eV, dipole correction) relaxed up to 6 Å on each side of the interface, and the same atoms of each slab alone, for up to three pairs of endings. The values are those of the pair with the highest work of separation less the cost of its two cuts, which is the potential's less what the bare slabs gain in DFT.", "check_against_measurements": {"summary": "The works were compared with published values for 30 pairs. The 6 pairs of solid elements, whose values rest on estimated surface energies, were 0.27 J/m² off (root mean square), but the 24 of a metal on a carbide, nitride or boride, mostly measured as liquid drops and then raised by 28% (the median by which the solid metals' calculated surface energies exceed their liquids' measured surface tensions), were 1.3 J/m² too high on average, and their differences hardly beat predicting none (1.15 against 1.26 J/m²). The work functions of 41 faces, nearly all of elements, were 0.31 eV off, and 0.11 eV too low on average. Works between other compounds, and the distance, are unchecked. About a fifth of the library was added after this comparison: most of its magnets, ordered alloys and semimetals, every crystal of over 24 atoms, and those with Pr, Nd or a noble gas.", "properties": {"work of separation": {"bar": "missed, with an error in a change of 1.18 J/m², against a bar of 0.45 and 1.44 for predicting no change", "least_change_taken_as_resolved": "1.45 J/m²"}, "contact potential": {"bar": "missed, with an error in a change of 0.41 eV, against a bar of 0.30 and 0.82 for predicting no change", "least_change_taken_as_resolved": "0.45 eV"}}}, "warnings": ["Nothing tests how far the two crystals would react in time, or whether this interface could be grown. Other faces, endings or oxygen contents can give very different values."], "substrate": {"formula": "Y3Ge4", "space_group": "Cmcm", "lattice_lengths_A": [4.066, 10.633, 14.208], "face": "(001)", "cells_in_the_ending": 1, "outer_planes_before_relaxing": "YGe, YGe at 2.2 Å", "on_the_relaxed_bare_face": "each element's outermost atom lies at a depth of 0.0 Å for Ge and 0.0 Å for Y", "bare_work_function_eV": 2.98}, "film": {"formula": "YGa2", "space_group": "P6/mmm", "lattice_lengths_A": [4.164, 4.164, 4.111], "face": "(10-11)", "cells_in_the_ending": 1, "outer_planes_before_relaxing": "Ga, Y at 0.5 Å, Ga at 0.9 Å, Ga at 2.7 Å", "on_the_relaxed_bare_face": "each element's outermost atom lies at a depth of 0.0 Å for Ga and 0.5 Å for Y", "note": "The lattice lengths are the unstrained crystal's, and the bare levels the strained film's.", "bare_work_function_eV": 4.17}, "fit": "1 cell of YGa₂(10-11) on 1 of Y₃Ge₄(001), with [1-210] along [100], in 21.6 Å² and 29 atoms; the film is strained by −2.3% and −2.8% in the plane and +2.0% along its normal", "values": {"work_of_separation_J_per_m2": 2.46, "shortest_distance_across_A": 2.48, "contact_potential_eV": 1.19}, "standard_errors": {}, "definitions": {"work_of_separation_J_per_m2": "The energy to part the interface into two relaxed slabs, with the film still strained.", "shortest_distance_across_A": "The shortest distance between an atom of the substrate and one of the film.", "contact_potential_eV": "The film's work function less the substrate's, on the bare faces that join."}, "search": ["the learned potential PET-MAD, with D3's dispersion, relaxed 48 placings of 3 pairs of endings, and has a work of separation of 2.54 J/m² for this one", "Y₃Ge₄ ends, before relaxing and in one cell of its face, in YGe, YGe at 2.2 Å", "YGa₂ ends, before relaxing and in one cell of its face, in Ga, Y at 0.5 Å, Ga at 0.9 Å, Ga at 2.7 Å"], "other_endings": ["in the same DFT with Y₃Ge₄ ending in YGe, Ge at 1.5 Å, YGe at 3.0 Å, which ranks 0.09 J/m² behind: contact potential +0.06 eV and work of separation 2.45 J/m², with a bare work function of 4.11 eV for Y₃Ge₄ and Ga–Ge nearest across (its joined cell's furthest atom, of Ge, moved 0.20 Å)", "in the same DFT with Y₃Ge₄ ending in Ge, YGe at 1.5 Å, which ranks 0.25 J/m² behind: contact potential −0.28 eV and work of separation 2.16 J/m², with a bare work function of 4.45 eV for Y₃Ge₄ and Ga–Ge nearest across (its joined cell's furthest atom, of Ga, moved 0.73 Å)"], "bonding": "shortest distance across 2.48 Å (Ga–Ge, the film's atom first); contacts within 1.17 times their covalent radii and 0.7 Å of both atoms' shortest: Ga–Ge 4.6 per nm² at 2.48 Å, Ga–Y 13.9 per nm² at 3.00–3.03 Å, Y–Ge 9.3 per nm² at 3.09–3.11 Å", "structure": {"cell_A": [[4.066, 0.0, 0.0], [2.033, 5.317, 0.0], [0.0, 0.0, 40.32]], "symbols": "Ge Y Ge Y Ge Ge Y Ge Y Ge Y Ge Ge Y Ga Y Ga Ga Y Ga Ga Y Ga Ga Y Ga Ga Y Ga", "substrate_atoms": 14, "positions_from_the_learned_potential_A": [[2.03, 4.74, 7.05], [2.03, 1.75, 8.15], [4.06, 4.05, 8.39], [2.03, 4.82, 10.41], [4.07, 2.37, 10.31], [4.07, 4.04, 12.36], [2.03, 1.8, 12.54], [0.0, 0.0, 13.91], [4.07, 3.53, 15.3], [2.03, 1.29, 15.46], [4.07, 0.51, 17.46], [2.03, 2.9, 17.43], [2.03, 1.06, 19.58], [4.07, 3.48, 19.41], [4.06, 2.6, 33.27], [2.03, 4.61, 32.83], [2.03, 1.54, 32.49], [4.07, 5.24, 30.62], [4.07, 2.15, 30.09], [2.03, 4.44, 29.64], [2.04, 2.85, 27.86], [4.07, 5.12, 27.39], [4.07, 2.07, 26.92], [4.07, 0.45, 25.16], [2.03, 2.79, 24.69], [4.07, 5.15, 24.08], [4.07, 3.32, 22.55], [4.07, 0.44, 21.77], [2.03, 2.78, 21.38]], "relaxed_positions_A": [[2.03, 4.74, 7.05], [2.03, 1.75, 8.15], [4.06, 4.05, 8.39], [2.03, 4.82, 10.41], [4.07, 2.37, 10.31], [4.07, 4.04, 12.36], [2.03, 1.8, 12.54], [0.0, 0.0, 13.91], [4.06, 3.48, 15.29], [2.04, 1.25, 15.45], [4.07, 0.49, 17.46], [2.03, 2.89, 17.44], [2.05, 1.05, 19.59], [4.07, 3.47, 19.42], [4.06, 2.58, 33.32], [2.03, 4.58, 32.88], [2.03, 1.52, 32.54], [4.07, 5.22, 30.67], [4.07, 2.13, 30.14], [2.03, 4.42, 29.69], [2.04, 2.83, 27.91], [4.07, 5.1, 27.44], [4.07, 2.05, 26.97], [4.07, 0.52, 25.13], [2.04, 2.76, 24.7], [4.07, 5.02, 24.24], [4.07, 3.47, 22.45], [4.07, 0.44, 21.85], [2.03, 2.67, 21.48]], "largest_force_eV_per_A": 0.041}, "run_times": ["structure search with the learned potential PET-MAD and D3 (29 atoms): 80 s on 16 vCPUs (Intel Xeon).", "r²SCAN+rVV10 relaxation of a slab in our DFT code, 7 runs (14 to 29 atoms): 20 to 74 s each on 16 vCPUs (AMD EPYC, Intel Xeon).", "r²SCAN+rVV10 single point of a slab in our DFT code, 7 runs (14 to 29 atoms): 13 to 40 s each on 16 vCPUs (AMD EPYC, Intel Xeon)."]}